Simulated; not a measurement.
{"formula": "Hg3CdS4", "space_group": "Pmn2_1", "property": "piezoelectric response", "method": {"name": "r²SCAN+rVV10, from the Berry phases and stresses of strained cells, the Born charges and the vibrations at Γ, at 0 K, with the response to a field in r²SCAN", "program": "dft", "known_error": "In our tests of r²SCAN on three crystals like wurtzite, d₃₃ was 2 to 20% from the measured one, and a soft crystal's coefficients, or those whose electrons' and atoms' parts largely cancel, can be much further off."}, "notes": ["The coefficients are the independent ones of one domain, in Voigt's notation, with x along a and y in the plane of a and b. e is for a held strain, and d for a free crystal. Both change sign in the inverted crystal.", "The values leave out spin–orbit coupling."], "caution": "Some of these results are doubtful; see the notes after them.", "values": {"largest_longitudinal_e_C_per_m2": null, "largest_longitudinal_d_pC_per_N": null, "largest_shear_d_pC_per_N": null, "size_of_hydrostatic_d_pC_per_N": null, "largest_longitudinal_g_mV_m_per_N": null, "largest_thickness_coupling_k2_percent": null, "largest_shear_thickness_coupling_k2_percent": null, "largest_clamped_film_e31f_C_per_m2": null, "largest_harvesting_figure_GPa": null, "e_C_per_m2": null, "d_pC_per_N": null}, "structure": {"cell": {"a": 8.323, "b": 7.209, "c": 6.791}, "sites": [["Hg", "2a", 0, 0.1672, 0], ["Hg", "4b", 0.2497, 0.3333, 0.4999], ["Cd", "2a", 0, 0.8327, 0.4997], ["S", "2a", 0, 0.1641, 0.6231], ["S", "2a", 0, 0.8332, 0.1262], ["S", "4b", 0.2486, 0.6673, 0.6229]], "relaxed_in": "r²SCAN+rVV10", "starting_structure": "a calculated one from the Alexandria database"}, "ground_state": {"method": "r²SCAN+rVV10", "program": "dft", "energy_above_hull_meV_per_atom": 36, "magnetic_order": "none"}, "notes_on_the_results": {"notes": ["The numbers that follow are only as calculated, and are too unsure to count as results. In r²SCAN+rVV10 the least direct gap is only 0.27 eV, under our limit of 0.3 eV, below which the response to a field may not be converged.", "Piezoelectric stress coefficients, with x along a and y in the plane of a and b: e₁₅ = 0.33, e₂₄ = 0.32, e₃₁ = 0.45, e₃₂ = 0.44 and e₃₃ = −0.71 C/m². Strain coefficients, for a free crystal, as calculated but too unsure to count: d₁₅ = 28.8, d₂₄ = 27.9, d₃₁ = 9.4, d₃₂ = 9.3 and d₃₃ = −17.4 pC/N.", "Elastic constants, with the atoms free and no field: C₁₁ = 81.3, C₁₂ = 55.5, C₁₃ = 48.1, C₂₂ = 81.3, C₂₃ = 48.2, C₃₃ = 92.6, C₄₄ = 11.6, C₅₅ = 11.5 and C₆₆ = 12.8 GPa.", "The longitudinal e is largest in size along c, at −0.71 C/m². Of that, +0.93 comes from the electrons with the atoms held, and −1.64 from the atoms' shifts, to which the vibration at 185 cm⁻¹ (82% S and 11% Cd, by kinetic energy) gives −1.49.", "A plate's most nearly longitudinal thickness vibration has a coupling k² of up to 3.4%, with the plate's normal along c. Along it, the static permittivity with the cell held is 17.4, and the stiffness against stretching is 93 GPa. A shear thickness vibration's k² is up to 8.6%, with the normal along (x, y, z) = (0.52, 0.00, 0.85). Its motion is along (x, y, z) = (0.90, 0.00, −0.43), with an e of 0.50 C/m² in size and a stiffness at zero field of 17.2 GPa. The static permittivity along that normal is 17.2.", "In a film that its substrate holds in the plane, the transverse coefficient e₃₁,f, which is the charge on its faces for a stretch in the plane, is up to 0.81 C/m² in size, with the film's normal along c. With that normal, e₃₁,f is +0.81 C/m² for any stretch in the plane. Of the +0.81, −0.93 comes from the electrons with the atoms held, and +1.74 from the atoms' shifts, to which the vibration at 185 cm⁻¹ (82% S and 11% Cd, by kinetic energy) gives +1.57. The harvesting figure e₃₁,f²/ε is up to 4.2 GPa, with the normal along c, where the film's relative permittivity is 18.0.", "In size, the largest longitudinal d is 17.4 pC/N, along c. The largest voltage coefficient g of a plate with electrodes on its faces, which is d over the free crystal's permittivity, both along its normal, is 99.5 mV m/N, along c. The largest shear coefficient of any cut is 28.8 pC/N in size, with the field along a, and the shear in a plane that contains the field. The hydrostatic coefficient, which is the polarisation that an equal pressure on all sides gives, is 1.4 pC/N in size. For a field along the polar axis, in whichever sense gives the larger result, the least of the three principal strain coefficients is −9.4 pC/N.", "A run warned that its k-mesh is coarse for the Berry phase, since the states at two neighbouring points overlap by only 0.80. So e and the figures that follow from it may be off, by an amount that we haven't tested.", "The remaining notes are on the crystal's structure and ground state.", "In r²SCAN+rVV10, a gap as narrow as this crystal's is often half the real one, or less."]}, "run_times": {"this_property": ["r²SCAN+rVV10 finite-difference Γ-point phonons with their ground state (16 atoms, 96 k-points): 5.2 min on 16 vCPUs (AMD EPYC).", "r²SCAN DFPT permittivity and Born charges with their ground state (16 atoms, 96 k-points, further k-points of its own for the field's response): 3.8 min on 16 vCPUs (AMD EPYC).", "r²SCAN+rVV10 single point with Berry-phase polarisation, 7 runs (16 atoms, 294 k-points): 23 to 45 s each on 16 vCPUs (AMD EPYC), summing to 4.5 min.", "Together these used 3.6 vCPU-hours."]}}